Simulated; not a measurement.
{"formula": "Ba3Ca4Mg", "space_group": "P4/mmm", "property": "Bader charges", "method": {"name": "r²SCAN, with Bader's analysis of the density", "program": "our DFT code", "known_error": "In our tests on over 100 crystals, our DFT code's and VASP's mean charges of an element differed by 0.01 e in the median, and by about 0.3 e at most, in perchlorates, where our DFT code's match a calculation with all the electrons."}, "notes": ["Sites are numbered by element in the order of the structure's list, and are given only where an element's atoms differ by 0.05 e or more.", "A Bader charge is not an oxidation state: in a salt it's usually smaller, and in an alloy it also counts how the atoms share the space.", "Our own script averages the atoms' charges, and gives any maximum of the density on a bond between two like atoms of a non-metal or metalloid to those atoms.", "Electrons between the atoms, as in an electride, count as an atom's unless the density has a maximum there."], "caution": "The crystal's structure or ground state is in some doubt; see the notes after the results.", "values": {"mean_charges_e": {"Ba": 0.49, "Ca": 0.08, "Mg": -1.79}, "charges_of_unlike_sites_e": {"Ba1": 0.42, "Ba2": 0.52, "Ca1": -0.5, "Ca2": 0.66}, "mean_basin_volumes_Å3": {"Ba": 48.0, "Ca": 46.3, "Mg": 58.7}}, "structure": {"cell": {"a": 4.117, "c": 22.89}, "sites": [["Ba", "1a", 0, 0, 0], ["Ba", "2g", 0, 0, 0.2765], ["Ca", "2h", 0.5, 0.5, 0.1375], ["Ca", "2h", 0.5, 0.5, 0.4178], ["Mg", "1b", 0, 0, 0.5]], "relaxed_in": "r²SCAN", "starting_structure": "a calculated one from the Alexandria database"}, "ground_state": {"method": "r²SCAN", "program": "our DFT code", "energy_above_hull_meV_per_atom": 34, "magnetic_order": "antiferromagnetic"}, "notes_on_the_results": {"notes": ["The remaining notes are on the crystal's structure and ground state.", "Only some starts reach its moments, and DFT often gives such a metal moments that the real one lacks, so this one's may not be real."]}, "run_times": {"this_property": ["Our DFT code, r²SCAN single point with Bader charges (16 atoms, 144 k-points, spin-polarised): 6.6 min on 16 vCPUs (AMD EPYC)."]}}